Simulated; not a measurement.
{"film": "amorphous In–Ga–Zn oxide (In:Ga:Zn = 2:1:3)", "defect": "an oxygen vacancy", "series": "Oxygen vacancies in amorphous In–Ga–Zn oxide (In:Ga:Zn = 2:1:3), from site to site", "method": "Plane-wave PAW DFT in our DFT code, at the one k-point (¼, ¼, ¼) and at the film's own fixed lattice. r²SCAN found the structures, with the middle of a smooth cutoff at 330 eV in the searches and then at 540 eV. HSE06, DD-PBE0 and HISS are single points at those structures, at 510 eV. DD-PBE0 has 1/ε∞ = 0.26 of exact exchange, by the film's calculated ε∞, and HISS is a double range-separated hybrid. An even number of electrons was relaxed without spin, and then tested for a lower magnetic state in r²SCAN, but in the hybrids only at saddles with a narrow gap. \"HSE06, relaxed\" is no single point, but has each structure converged again in HSE06. At each charge DFT relaxed starting structures about the site, and for a full shell that stayed there a learned potential proposed more. The lowest form at the site was taken, which needn't be the lowest in the cell. Where hops were searched, it then settled, step by step, into any lower minimum that it reaches with its electrons kept, either over less than 0.2 eV or, if that minimum is no hop away, by a way no higher than its lowest hop. Values are for the settled form unless they say otherwise. A vacancy lies at that O site of the perfect film which is left over when all O are matched to those by the least movement, so it can move while trapped electrons stay on some of the same metals. An ionised one often settles at another site, and its main level then includes that move. Annealing, which wasn't done, would let an ionised one find lower sites and the glass close up further about it, and so raise its levels. A formation energy has the Fermi level at the conduction edge, counts O from ½O₂ and H from ½H₂ at rest, and has Kumagai and Oba's correction for a charge's images. A level (q/q′) is the Fermi level at which those charges tie. Levels are counted from the same method's conduction edge in the perfect cell, with its atoms at rest, so a negative one is in the gap and a positive one in the band. That edge is at Γ, from a 2×2×2 mesh. Electrons that spread over more than a quarter of the atoms are the band's, and give no value. Atoms' shares and charges, lengths and harmonic wavenumbers are r²SCAN's. A free energy adds the ideal gas and three modes for each atom that comes or goes, and no other change in the film's vibrations or edges. To see whether the glass itself had relaxed, each full shell's form was undone, with any missing O put back in the best of up to 25 holes. A form one hop away wasn't, and may include such a gain. It's the end of one of the lowest few hops, and others may end lower. In, Ga and Zn count as bonded to O within 2.65, 2.35 and 2.5 Å, and to H within 2.45, 2.2 and 2.25. A bond to O is broken or made if it passes that by 0.15 Å on both sides. Coordinates are in Å from the O, the vacant site, the H or the middle of two H.", "film's_making": "The film is modelled by 7 cubic, periodic and stoichiometric cells of 162 atoms, with no surface and no hydrogen of their own. A learned potential cooled each from a melt, at 10 K/ps from 1,900 to 700 K, at no pressure. 3 more of this film's cells were dropped for beginning to crystallise. r²SCAN relaxed the cells to zero pressure, though a cube keeps a shear stress of about 1 GPa, and aged them: it put a vacancy (neutral, and +2) or a proton at each O, or a hydride beside each metal atom, relaxed, undid that and relaxed again, and kept any form that was over 0.04 eV lower with no O–O or metal–metal bond. A wider search can still find lower ones. A sputtered or ALD film isn't made so, and its structure may differ.", "known_errors": "At 34 sites r²SCAN's search was repeated with twice the effort and another seed. Of their 60 forms, 49 kept their energy within 0.05 eV. Seven came out lower, by up to 0.4 eV (about 30% of r²SCAN's gap), and four higher, by up to 0.75. Forms in five compositions were relaxed again in cells eight times as large, in r²SCAN at the lower cutoff and with no new search. Some bare vacancies then gave their electrons to the band, and fell by 0.4 to 1.5 eV (30% of r²SCAN's gap or more), so the small cell can hold forms that a film wouldn't. They were all three neutral ones whose filled level lay within 0.3 eV of the conduction edge, three of 13 from there to 0.7, and seven of nine at +1 within 0.6, but none of 13 deeper forms. With electrons kept at the defect, 39 levels moved by 0.05 eV (root mean square; 4% of that gap), and 81 formation energies by 0.06, but 20 others, in which more than five atoms move over 0.5 Å, by 0.18 (15%). At the same structures, 16 r²SCAN levels differed in VASP by 0.04 eV, and 40 formation energies by 0.07 (root mean squares; 3 and 5% of the gap). From each method's conduction edge, 29 levels lay on average 0.57 eV higher in r²SCAN than in the RPA with G₀W₀'s edge, and 0.40 higher in HSE06 (19 and 14% of G₀W₀'s gap). DD-PBE0's and HISS's differed from the RPA's by 2 and 5% of it (root mean squares), though their gaps are 17% wider. Where the ionised vacancy barely stays at its site, how far it settles depends on the search. ", "lab_check": "We found no measured thermodynamic level or formation energy of this defect in an amorphous film, so those and their trends with composition are unchecked. In crystalline ZnO, each method makes the vacancy deep, with no stable +1 charge, as is observed. Its filled level's depth there was 32% (1.0 eV) less than its absorption peak's energy in HSE06, which misses our bar of 0.8 eV, and 9 to 11% less in DD-PBE0 and HISS. With no bar set, 53 neutral vacancies' filled levels in amorphous InGaZnO₄ were compared with the mean optical depths of states in two sorts of transistor, which were put down to vacancies only by comparison with DFT. On average HSE06's were 17 and 31% too shallow, DD-PBE0's 36 and 13% too deep, and HISS's within 15%. HSE06's gap of amorphous InGaZnO₄ is 21% under measured ones, and DD-PBE0's and HISS's are 8 to 9% over.", "cell": {"atoms": "In24 Ga12 Zn36 O90", "side_Å": 12.63, "film's_density_g/cm³": 6.06}, "site": "cell 4, site 155 (In2Zn), an O that was chosen at random, apart from its cell's others", "that_O_in_the_perfect_film": {"its_metals_(and_how_many_O_each_has)": "Zn at 2.02 Å (5 O), In at 2.10 Å (5 O), In at 2.23 Å (6 O)", "Bader_charge_e": -1.28, "electron's_potential_energy_over_the_mean_at_O_eV": 0.41, "atoms_within_3.5_Å_xyz": "O 0.00 0.00 0.00; Zn -1.19 1.32 -0.96; In -0.28 -0.16 2.08; In 1.79 -0.56 -1.21; Zn 1.12 2.31 0.62; O 2.64 1.08 -0.02; O -2.70 1.01 0.37; O 0.16 2.73 -1.04; In -2.81 -0.97 -0.27; O -1.48 -2.61 -0.48; O 0.48 -1.91 -2.34; O 0.02 2.09 2.26; Zn -0.47 -0.34 -3.08; O 1.17 0.80 -2.81; O -2.19 -0.20 -2.29; O 1.80 -0.53 2.66; O 2.85 -1.60 0.38; O -0.30 -2.45 2.27; Ga 3.12 -0.06 1.39"}, "cell's_gap_eV": {"r²SCAN": 1.13, "HSE06": 2.23, "DD-PBE0": 3.02, "HISS": 3.15, "HSE06, relaxed": 2.29}, "calculated_static_permittivity_in_the_correction": 14.4, "charges": [{"charge": "+2", "starting_structures": "29, of which 1 went to another place or bonding", "film's_change": {"furthest_move": "In by 0.99 Å", "move_over_0.5_Å": "2 In and 1 O", "bonds_broken": "2 In–O and 2 Zn–O", "bonds_made": "3 In–O and 1 Zn–O"}, "atoms_within_3.5_Å_xyz": "Zn -1.43 1.45 -1.26; Zn 1.05 2.26 0.65; In 2.17 -0.69 -1.38; O 2.55 1.01 -0.02; O -1.35 -2.36 -0.34; O 0.05 2.61 -1.00; O 0.17 1.70 2.29; O -2.64 1.06 0.34; O 1.25 0.69 -2.62; In -2.89 -0.92 -0.21; O 0.60 -1.91 -2.30; In -0.11 -0.31 3.04; O -2.10 -0.10 -2.32; Zn -0.33 -0.35 -3.12; O -0.25 -2.43 2.38; O 2.99 -1.63 0.32; O 2.01 -0.73 2.68; Ga 3.16 -0.10 1.35", "formation_energy_eV": {"r²SCAN": 2.81, "HSE06": 2.94, "DD-PBE0": 3.65, "HISS": 3.93, "HSE06, relaxed": 3.05}, "of_which_the_images'_correction_in_r²SCAN_eV": 0.36}, {"charge": "+1", "starting_structures": "4, of which 4 gave electrons to the conduction band", "no_form": "r²SCAN found none here, and the hybrids weren't tried."}, {"charge": "0", "starting_structures": "43, of which 8 gave electrons to the conduction band", "trapped_electrons": {"of_the_highest_filled_level": "In with 4 O has 26% (and gains 0.75 e)"}, "film's_change": {"furthest_move": "Zn by 0.43 Å", "bonds_broken": "1 Zn–O", "bonds_made": "1 Zn–O"}, "atoms_within_3.5_Å_xyz": "In -0.42 -0.19 1.97; Zn -1.43 1.42 -1.11; In 2.10 -0.65 -1.31; Zn 1.04 2.32 0.69; O 2.53 1.04 0.02; O 0.06 2.60 -0.99; O -1.43 -2.55 -0.44; In -2.81 -0.95 -0.17; O -2.75 1.08 0.37; O 0.60 -1.91 -2.25; Zn -0.39 -0.36 -2.98; O 1.27 0.71 -2.69; O -2.14 -0.12 -2.24; O -0.05 2.12 2.33; O 1.79 -0.62 2.70; O 2.92 -1.61 0.40; Ga 3.06 -0.07 1.44; O -0.30 -2.58 2.32", "trapped_electrons'_Kohn–Sham_level_eV": {"r²SCAN": -0.06, "HSE06": -0.45, "DD-PBE0": -1.12, "HISS": -0.75, "HSE06, relaxed": -0.67}, "formation_energy_eV": {"r²SCAN": 3.49, "HSE06": 3.25, "DD-PBE0": 3.3, "HISS": 3.7, "HSE06, relaxed": 3.26}}], "level_(+2/0)_from_the_conduction_edge_eV": {"r²SCAN": 0.34, "HSE06": 0.15, "DD-PBE0": -0.17, "HISS": -0.11, "HSE06, relaxed": 0.1}, "stable_charge_at_the_conduction_edge,_before_any_hop": {"r²SCAN": "+2", "HSE06": "+2", "DD-PBE0": "0", "HISS": "0", "HSE06, relaxed": "+2"}, "those_methods_agree_on_it": false, "notes": ["At charge 0, in r²SCAN, the highest filled level lies over the conduction edge or within 0.3 eV of it, so in a larger cell the band may take its electrons.", "At charge 0, r²SCAN's search found a way under 0.2 eV high on which it gives electrons to the conduction band."], "note_on_the_runs": "A run of rough relaxations has up to four, with the time of all and the steps of the longest.", "run_times": ["rough r²SCAN relaxations of a search, in our DFT code, 25 runs (161 to 162 atoms): 78 to 769 s each on 4 vCPUs (AMD EPYC, Intel Xeon).", "relaxations with a learned potential, and not DFT, 2 runs (161 atoms): 6 to 8 s each on one shared H100.", "r²SCAN relaxation and single point, in our DFT code, 4 runs (161 to 162 atoms): 147 to 484 s each on 8 vCPUs (AMD EPYC, Intel Xeon).", "single points in HSE06, DD-PBE0, HISS, with the search for lower states, in our DFT code, 2 runs (161 atoms): 827 to 1,000 s each on 16 vCPUs (AMD EPYC, Intel Xeon).", "HSE06 relaxation and single point, in our DFT code, 2 runs (161 atoms): 345 to 596 s each on 16 vCPUs (AMD EPYC, Intel Xeon).", "the molecule O₂ in each method, in our DFT code (2 atoms): 46 s on one H200.", "r²SCAN force constants by finite differences, in our DFT code (162 atoms): 402 s on 8 vCPUs (Intel Xeon).", "rough r²SCAN relaxations of a search, in our DFT code (162 atoms): 7 s on one H200.", "r²SCAN relaxation and single point, in our DFT code (162 atoms): 18 s on one H200.", "single points in HSE06, DD-PBE0, HISS, with the search for lower states, in our DFT code (162 atoms): 35 s on one H200.", "HSE06 relaxation and single point, in our DFT code (162 atoms): 26 s on one H200.", "single points in r²SCAN, HSE06, DD-PBE0, HISS, with the search for lower states, in our DFT code (162 atoms): 97 s on one H200.", "single points in HSE06, with the search for lower states, in our DFT code (162 atoms): 31 s on one H200."]}